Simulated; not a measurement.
{"formula": "CsOH·2H2O", "space_group": "Pca2_1", "property": "point defect", "of": {"defect": "interstitial Cu"}, "method": {"name": "r²SCAN supercell at one k-point, searched from several starting structures in PBEsol, corrected for its size, and set against HSE06's band edges", "program": "VASP 6.6.1, with our DFT code for the band edges and the permittivity, and pydefect 0.10.1 for the correction", "known_error": "Twenty-nine levels of Ti to Cu, nearly all in tetrahedral semiconductors, were 0.2 eV from measured ones on average, but both in gaps of over 3.5 eV were 0.8 too high; formation energies were 0.5 eV off for Schottky and Frenkel pairs, nearly all in halides, and a like calculation of neutral oxygen vacancies was 0.8 eV off."}, "notes": ["Charges from +3 to −3 were calculated, in a supercell of 144 atoms whose images lie 11.3 Å apart. There, at one mean-value k-point, away from Γ, VASP relaxed 14 defect structures with PBEsol, and then, with r²SCAN, the best at each charge that the defect held. A relaxation stops, often at its first step in the second functional, once it is predicted to gain under 4 meV more in the first or 8 meV in the second, and that gain is counted. One that runs out of steps may have up to 50 meV left. The size correction (after Kumagai and Oba) uses a static permittivity of 6.6 to 10.0 by axis.", "Each charge's spin was chosen at a k-point that splits degenerate levels, and in PBEsol unless another came close there, so a higher one may be the true one. Only its likeliest places were calculated, so a lower one may have been missed. Only the nearest neighbours are listed, so longer bonds may be left out.", "The remaining notes are on the crystal's structure and ground state.", "The gap in r²SCAN is typically 20 to 30% too narrow, by our tests."], "caution": "Some of these results are doubtful; see the notes after them.", "structure": {"cell": {"a": 13.205, "b": 6.745, "c": 9.038}, "sites": [["Cs", "4a", 0.0797, 0.0623, 0], ["Cs", "4a", 0.154, 0.4028, 0.3882], ["O", "4a", 0.0093, 0.3114, 0.6728], ["O", "4a", 0.0597, 0.6843, 0.7395], ["O", "4a", 0.1255, 0.5251, 0.0047], ["O", "4a", 0.1448, 0.8955, 0.3614], ["O", "4a", 0.197, 0.1921, 0.6934], ["O", "4a", 0.2287, 0.8069, 0.6252], ["H", "4a", 0.0341, 0.7507, 0.2454], ["H", "4a", 0.0439, 0.5447, 0.7108], ["H", "4a", 0.0719, 0.5864, 0.0708], ["H", "4a", 0.108, 0.5795, 0.9071], ["H", "4a", 0.1267, 0.7213, 0.692], ["H", "4a", 0.1232, 0.2265, 0.686], ["H", "4a", 0.1777, 0.8663, 0.4588], ["H", "4a", 0.1962, 0.8669, 0.2844], ["H", "4a", 0.2051, 0.0529, 0.6644], ["H", "4a", 0.2246, 0.707, 0.0889]], "relaxed_in": "r²SCAN", "starting_structure": "a measured one from the Crystallography Open Database"}, "values": {"stable_charges": null, "transition_levels": null, "formation_energy_with_fermi_level_at_valence_band_top_eV": null, "formation_energy_with_fermi_level_in_mid_gap_eV": null}, "ground_state": {"method": "r²SCAN", "program": "our DFT code", "energy_above_hull_meV_per_atom": 0, "magnetic_order": "none"}, "notes_on_the_results": {"notes": ["The band edges are HSE06's, by our DFT code, 6.4 eV apart. Aligned by the mean electrostatic potential, HSE06's valence-band top lies 0.82 eV below r²SCAN's, and its conduction-band bottom 0.25 eV above r²SCAN's, whose gap is 5.36 eV with the supercell's settings. Unless it is said below, a deep level stays put while those edges move, so its depth changes by that edge's shift.", "The defect's levels aren't settled, since at a charge of +3, +2 and −3 a run didn't finish or didn't settle.", "The study goes on without counting those runs of the defect, so none of the numbers below is settled. That leaves no calculated state at a charge of +3 and +2, though one there may be stable. It may lie far lower, so any formation energy below may be far too high, and any charge beyond those that were calculated is a guess. As the Fermi level rises through the gap, the defect's charge goes from +1 to 0, then −1, then −2. (+1/0) lies 4.80 eV above the valence-band top and 1.63 eV below the conduction-band bottom: its electron traps itself on a single Cu (one with 2 O neighbours). That comes from the closed shell's own orbital, counted from the band edge, which avoids the self-interaction that spreads such a carrier. This level moves with that edge, so HSE06's shift is no part of its depth. (0/−1) isn't settled: it comes out 5.53 eV above the valence-band top and 0.89 eV below the conduction-band bottom, but would move towards the trapped electron's level by as much as that one is too deep. The crossing (+1/−1) doesn't depend on that, and lies 5.17 eV above the valence-band top. (−1/−2) lies 6.40 eV above the valence-band top and 0.03 eV below the conduction-band bottom.", "At a charge of +1, it has 2 O at 1.82 Å, and one H atom has moved 0.9 Å off its site. At a charge of −1, it has 3 H at 1.90 to 2.17 Å, and one O atom has moved 1.5 Å away from it. At a charge of −2, with one unpaired electron and 70% of the atoms' spin on four O and one Cu, it has 4 H at 2.01 to 2.25 Å, and 2 O atoms have moved 1.3 to 1.7 Å away from it. At a charge of 0 the defect has the trapped electron. 61% of its orbital is on one Cu, with 16% on one O nearby. The Cu's 2 bonds to O, of 1.82 Å, lengthen by between 0.08 and 1.54 Å. The angle between those two bonds closes from 174° to 150°. Another bond of 1.54 Å, between one H and one O, shortens by 0.51 Å.", "Formation energy, not settled: 1.09 eV with the Fermi level in mid-gap (−2.12 eV at the valence-band top and 1.75 eV at the conduction-band bottom), under the conditions of growth that favour the defect most, with a chemical potential, counted from the element at 0 K, of 0.00 eV for Cu, in equilibrium with elemental Cu. Where the energy is below zero, the defect would form until it had moved the Fermi level.", "At a charge of 0 the defect can capture a hole from the valence-band top, which frees 4.80 eV. Its luminescence isn't settled, since its levels aren't, so these numbers are only for information. The atoms then move, by 14.4 amu^½ Å in mass-weighted distance, and give 3.15 eV to phonons, so the emission peaks at 1.65 eV. Of that relaxation, 0.54 eV is the correction for the cell's size, mostly for the ions' polarisation beyond it. The motion and its forces are only those within the cell. By the forces that set off that motion, the phonons' mean energy is 56 meV, and so the Huang–Rhys factor is 56. That makes the band 0.99 eV wide at half its height in the cold, and 1.11 eV at 300 K. The two states' parabolas cross 0.21 eV up, which is the classical barrier to capture without light. Any error in HSE06's gap passes into these energies.", "At a charge of +3, +2 and −3 at least one starting structure didn't settle, or rearranged the whole cell, and is left out. Where Cu has a partly filled d or f shell, its levels are less sure, since r²SCAN misplaces such a shell. That near the conduction-band bottom, and at so high a charge, (−1/−2) may not lie in the gap at all, given the error of the correction for the cell's size."]}, "run_times": {"this_property": ["Our DFT code, r²SCAN single point (72 atoms, 12 k-points): 23 s on 16 vCPUs (Intel Xeon).", "Our DFT code, HSE06 single point (72 atoms, 8 k-points): 76 s on 32 vCPUs (AMD EPYC).", "Our DFT code, r²SCAN single point with band energies (72 atoms, 32 k-points, bands at 4 k-points): 21 s on 16 vCPUs (Intel Xeon).", "Our DFT code, r²SCAN DFPT Γ-point phonons, permittivity and Born charges with their ground state (72 atoms, 12 k-points, further k-points of its own for the field's response): 4.8 min on 16 vCPUs (Intel Xeon).", "pydefect, finite-size charge corrections, 20 runs: 2 to 8 s each on 4 vCPUs (AMD EPYC), summing to 72 s.", "Its runs, timed or not, include those on the perfect crystal, and any on an element, but not those behind its hull of competing phases."]}}